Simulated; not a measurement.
{"formula": "Rb2TlCu2Cl6", "space_group": "P-1", "property": "relaxed structure and formation energy", "method": {"name": "r²SCAN+rVV10", "program": "our DFT code"}, "notes": ["The values with spin–orbit coupling rest on a further run, with no atom moved and the spins started along c. All the others leave it out. In our tests on six compounds, our DFT code and VASP differed by 0.01 eV per atom on average in the coupling's effect on the formation energy.", "The hull is built from a list of measured and predicted phases of these elements, in the same method. Most of those were relaxed by a learned potential and then loosely by DFT, which in a few left the potential's cell as it was.", "In our tests the cohesive energies of 22 transition metals missed by 0.4 eV per atom on average, and a compound carries its elements' errors in proportion.", "Without spin–orbit coupling, which lowers free atoms of Tl, Pb, Bi and Po, the cohesive energy is too high.", "The states at the Fermi level are averaged over about 0.1 eV.", "A label such as Rb1 counts that element's sites, in the structure's order.", "The formation energy is relative to bcc Rb, hcp Tl, fcc Cu and Cl₂ molecules.", "Our list of phases has no other structure of this formula, so none was compared.", "r²SCAN binds monovalent Cu in halides too weakly against divalent Cu and the metal, by 0.3 to 0.5 eV for each Cu atom in our tests against measurement. So it makes the real CuCl, CuBr and CuI unstable, and halides with less Cu too stable.", "Without a U, r²SCAN+rVV10 can turn an insulating oxide or halide with moments into a metal.", "r²SCAN+rVV10 can give a metal moments that are too large, or that the real one lacks, and can choose the wrong order."], "caution": "Some of these results are doubtful; see the notes after them.", "values": {"formation_energy_eV_per_atom": -1.373, "energy_above_hull_meV_per_atom": 46, "cohesive_energy_eV_per_atom": 3.2, "band_gap_eV": 0.0, "states_at_fermi_level_per_eV_per_atom": 0.46, "unenhanced_sommerfeld_coefficient_mJ_per_K2_per_mol_of_atoms": 1.08, "density_g_per_cm3": 3.77, "volume_Å3_per_atom": 28.65, "magnetic_order": "ferromagnetic", "kind_of_order_is_decided_in_this_method": false, "net_moment_μB_per_formula_unit": 1.0, "formation_energy_with_spin_orbit_eV_per_atom": -1.357, "band_gap_with_spin_orbit_eV": 0.0, "states_at_fermi_level_with_spin_orbit_per_eV_per_atom": 0.46, "dimensions_of_bonding": 3, "is_polar": false, "nearest_neighbours_Å": {"Cu–Cl": 2.17, "Tl–Cl": 3.02, "Rb–Cl": 3.19}, "neighbours": {"Rb1": "7 Cl at 3.19 to 3.45 Å", "Rb2": "9 Cl at 3.34 to 3.79 Å and 1 Cu at 3.60 Å [1 more Cl at 4.32 Å]", "Tl": "7 Cl at 3.02 to 3.54 Å and 1 Cu at 3.40 Å", "Cu1": "3 Cl (1 at 2.17, 1 at 2.19 and 1 at 2.21 Å) [CuCl₃ trigonal plane]", "Cu2": "4 Cl at 2.20 to 2.40 Å, 1 Cu at 3.15 Å and 1 Tl at 3.40 Å [CuCl₄, with angles of 95, 104, 106 and 140°]", "Cl1, Cl3 and Cl5": "1 Cu at 2.17 to 2.21 Å, 1 Tl at 3.08 to 3.21 Å and 3 Rb at 3.31 to 3.60 Å", "Cl2": "1 Cu at 2.28 Å, 1 Tl at 3.02 Å and 3 Rb (1 at 3.19, 1 at 3.24 and 1 at 3.79 Å)", "Cl4": "1 Cu at 2.20 Å, 2 Tl at 3.05 and 3.54 Å and 2 Rb at 3.30 and 3.63 Å", "Cl6": "2 Cu at 2.25 and 2.40 Å (85° apart), 2 Rb at 3.25 and 3.37 Å and 1 Tl at 3.33 Å"}, "shortest_distances_of_other_pairs_Å": {"Rb–Cu": 3.5}, "lowest_mixture_of_other_formulas": [{"formula": "RbCuCl3", "space_group": "I4/mcm", "share_of_atoms": 0.455, "formation_energy_eV_per_atom": -1.451, "structure_is_from": "the Materials Project"}, {"formula": "Rb2CuCl4", "space_group": "Cmce", "share_of_atoms": 0.318, "formation_energy_eV_per_atom": -1.693, "structure_is_from": "the Materials Project"}, {"formula": "TlCl", "space_group": "Pm-3m", "share_of_atoms": 0.182, "formation_energy_eV_per_atom": -1.214, "structure_is_from": "the Materials Project"}, {"formula": "Cu", "share_of_atoms": 0.045}], "energy_above_that_mixture_meV_per_atom": 46}, "structure": {"cell": {"a": 7.705, "b": 8.231, "c": 11.289, "alpha": 77.25, "beta": 86.52, "gamma": 64.59}, "sites": [["Rb", "2i", 0.0317, 0.4055, 0.3165], ["Rb", "2i", 0.3128, 0.7958, 0.113], ["Tl", "2i", 0.3087, 0.9271, 0.6911], ["Cu", "2i", 0.1755, 0.2844, 0.0364], ["Cu", "2i", 0.3494, 0.7073, 0.4622], ["Cl", "2i", 0.0564, 0.7879, 0.8858], ["Cl", "2i", 0.0567, 0.7363, 0.4057], ["Cl", "2i", 0.2591, 0.1792, 0.8676], ["Cl", "2i", 0.3538, 0.972, 0.3728], ["Cl", "2i", 0.367, 0.3719, 0.1102], ["Cl", "2i", 0.4179, 0.5098, 0.6439]], "relaxed_in": "r²SCAN+rVV10", "before_relaxation": {"source": "a guess, made by putting other elements into a known structure and scaling its cell", "space_group": "C2/m", "cell": {"a": 13.081, "b": 7.23, "c": 8.675, "beta": 116.92}, "sites": [["Rb", "4i", 0.2068, 0, 0.6969], ["Tl", "2a", 0, 0, 0], ["Cu", "4i", 0.4501, 0, 0.2593], ["Cl", "4i", 0.2669, 0, 0.1376], ["Cl", "8j", 0.058, 0.2573, 0.317]]}}, "notes_on_the_results": {"notes": ["DFT reaches this structure both by itself and after a learned potential has taken the relaxation's first steps. No distortion of lower symmetry was looked for, except any that an order of spins or orbitals brings, so the crystal may be unstable against one.", "The crystal's relaxation began in space group C2/m with 11 atoms in the primitive cell, and didn't keep that symmetry.", "Through its 7 Cl, Tl shares edges with 1 Tl and 1 Cu, and corners with 6 Cu. Through its 3 Cl, Cu1 shares corners with 3 Tl. Through its 4 Cl, Cu2 shares edges with 1 Tl and 1 Cu, and corners with 3 Tl. That count leaves out Rb.", "The magnetic order is undecided, since an order that lay near or below parallel spins in rougher runs has no final run on this structure.", "Its Fermi level lies about 0.2 eV below a gap of about 3.2 eV, with 2 holes between them for every 22 atoms."], "on_the_method": {"known_error": "On compounds with a large volume per atom in our tests, it missed measured formation enthalpies by 0.06 eV per atom and volumes by 1.7% on average. Its competing phases and elements may have used any of our builds. Put on one zero, their energies agreed within 0.13 meV per atom in nine of ten, but about one magnetic run in fifty ended in another state."}}, "run_times": {"relaxation_and_ground_state": ["The learned potential PET-MAD, first guess at the structure, which DFT may not use (11 atoms): 11 s on 4 vCPUs (Intel Xeon).", "Our DFT code, r²SCAN+rVV10 single point, 3 runs (11 atoms): from 17 s to 18 s (both of those: 30 k-points, spin-polarised) on 4 vCPUs (Intel Xeon), summing to 52 s.", "Our DFT code, r²SCAN+rVV10 single point, 34 runs (spin-polarised): from 7 s (11 atoms, 60 k-points, light settings) to 78 s (22 atoms, 144 k-points) on 16 vCPUs, summing to 11 min.", "Our DFT code, r²SCAN+rVV10 relaxation, 17 runs (spin-polarised): from 10 s (11 atoms, 45 k-points, 5 steps) to 16 min (44 atoms, 72 k-points, 17 steps) on 16 vCPUs, summing to 58 min.", "Our DFT code, r²SCAN+rVV10 single point with band energies, 3 runs (22 atoms, 144 k-points, spin-polarised): from 3.1 min (bands at 54 k-points) to 4.5 min (bands at 229 k-points) on 16 vCPUs (Intel Xeon), summing to 11 min.", "Our DFT code, r²SCAN+rVV10 single point with density of states (22 atoms, 32 k-points, 256-point k-mesh for the density of states, spin-polarised): 2.4 min on 16 vCPUs (Intel Xeon).", "Our DFT code, r²SCAN+rVV10+SOC single point with density of states (22 atoms, 32 k-points, 256-point k-mesh for the density of states): 5.0 min on 16 vCPUs (Intel Xeon).", "Together these used 23 vCPU-hours."]}}